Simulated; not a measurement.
{"formula": "MgAg2Sb", "space_group": "P4/mmm", "property": "Mössbauer parameters", "of": {"nucleus": "121Sb"}, "method": {"name": "r²SCAN", "program": "dft", "known_error": "In our tests its isomer shifts missed 16 measured ones by 0.5 mm/s on average, and its quadrupole couplings missed 83 measured ones of various elements, three of them Sb's, by 10% in the median."}, "notes": ["The parameters are for atoms at rest. Velocities are for the γ ray of 37.13 keV. The coupling is eQVzz, for the ground level's tabulated quadrupole moment Q of −543 mb (Stone, IAEA, INDC(NDS)-0833, 2021).", "The isomer shift is against InSb, from the density at the nucleus by a straight line that is fitted to the measured shifts of 16 sites. In our tests that line put InSb itself at +0.47 mm/s, and not at zero. How well it ranks similar crystals hasn't been tested.", "Spin–orbit coupling is left out, which can move the gradients at and beside Sb. In our tests it moved some heavy elements' by next to nothing, and Bi's in Bi₂Se₃ by over half."], "values": {"sites": {"Sb": {"isomer_shift_mm_per_s": -0.62, "quadrupole_coupling_mm_per_s": -7.91, "Vzz_1e21_V_per_m2": 18.0, "asymmetry": 0, "Vzz_axis": "along c"}}}, "structure": {"cell": {"a": 4.236, "c": 4.432}, "sites": [["Mg", "1a", 0, 0, 0], ["Ag", "2e", 0, 0.5, 0.5], ["Sb", "1c", 0.5, 0.5, 0]], "relaxed_in": "r²SCAN", "starting_structure": "a calculated one from the Alexandria database"}, "ground_state": {"method": "r²SCAN", "program": "dft", "energy_above_hull_meV_per_atom": 104, "magnetic_order": "none"}, "notes_on_the_results": {"notes": ["By Löwdin's projections, Sb's valence shell holds 1.83 s and 4.34 p electrons, of which the p orbital along the axis of Vzz holds 1.33 electrons, and the two across it 1.51 each on average. These counts move charge from anions to cations, so they compare only between sites with like neighbours, and to about 0.03 electron. In our tests an imbalance of under 0.2 electron followed the gradient poorly. In a few test crystals an s electron was worth about −19 mm/s of shift, and a p electron +1."]}, "run_times": {"this_property": ["r²SCAN single point with electric field gradients (4 atoms, 12,274 k-points): 9 s on 16 vCPUs (AMD EPYC).", "r²SCAN single point with electric field gradients (4 atoms, 4,800 k-points): 36 s on 4 vCPUs (Intel Xeon).", "r²SCAN single point (4 atoms, 2,560 k-points): 36 s on 4 vCPUs (Intel Xeon).", "Together these used 7.2 vCPU-minutes."]}}